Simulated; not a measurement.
{"formula": "Sr2ScTaO6", "space_group": "C2/m", "property": "spin–orbit splittings at the band edges", "method": {"name": "r²SCAN with spin–orbit coupling", "program": "dft", "known_error": "In our tests on 11 semiconductors with no atom heavier than tellurium, r²SCAN's split-off energies were typically 5% under the measured ones (in Carrier and Wei, arXiv:cond-mat/0403409), while its gaps are usually too narrow, and its spin splittings have had only one test against measurement (Sakano et al., arXiv:1205.3005)."}, "notes": ["The bands, and so the gap, were made self-consistent with spin–orbit coupling, with no atom moved.", "The crystal has an inversion, which with time reversal keeps every level twofold, so no band's spins are split.", "Coordinates of k are in the reciprocal axes of the conventional cell.", "The remaining notes are on the crystal's structure and ground state.", "In a wide-gap oxide of Ti, V, Nb, Ta, Mo or W, the gap in r²SCAN is typically 0 to 15% below the measured edge of absorption, by our tests."], "structure": {"cell": {"a": 9.852, "b": 5.699, "c": 5.729, "beta": 125.45}, "sites": [["Sr", "4i", 0.2498, 0, 0.744], ["Sc", "2a", 0, 0, 0], ["Ta", "2d", 0, 0.5, 0.5], ["O", "4i", 0.257, 0, 0.1916], ["O", "8j", 0.035, 0.2557, 0.2923]], "relaxed_in": "r²SCAN", "starting_structure": "a calculated one from the Alexandria database"}, "values": {"r²SCAN_gap_without_the_coupling_eV": 3.94, "r²SCAN_gap_with_the_coupling_eV": 3.9, "valence_top_at": "zone-boundary point k = (1, 0, 0)", "conduction_bottom_at": "Γ", "valence_spin_splitting_meV": 0, "valence_spin_splitting_coefficient_α_eV_Å": 0, "conduction_split_off_energy_eV": 0.24, "conduction_spin_splitting_meV": 0, "conduction_spin_splitting_coefficient_α_eV_Å": 0}, "ground_state": {"method": "r²SCAN", "program": "dft", "energy_above_hull_meV_per_atom": 0, "magnetic_order": "none"}, "notes_on_the_results": {"notes": ["Without the coupling, the conduction edge at Γ has three levels within 146 meV. With it, the second pair of levels there lies 96 meV higher than the first, and the third 306 meV higher. That fits one threefold level which the crystal field has split, with a split-off energy of 238 meV, though the levels' orbitals weren't examined.", "Without the coupling, the valence edge isn't a threefold level that lies clear of the other bands, so it gets no split-off energy."]}, "run_times": {"this_property": ["r²SCAN+SOC single point with band energies (10 atoms, 4×4×4 k-mesh, with a search for the band edges over many further k-points): 8 s on 16 vCPUs (AMD EPYC)."]}}